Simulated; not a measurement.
{"formula": "SrLaB12", "space_group": "Fm-3m", "property": "orbital make-up of the electronic states", "method": {"name": "r²SCAN, with Löwdin's projections of the states", "program": "our DFT code", "known_error": "In our tests on 61 crystals, our DFT code and VASP agreed within 0.05 eV on a centre and 1 point on a share nine times in ten, but another choice of orbitals often changes a share by 10 to 60% of itself, and typically moves a centre by 0.1 eV, or by 0.3 for an early metal's d and 0.7 for a metal's p."}, "notes": ["Our DFT code projects the states on free atoms' orbitals, made orthogonal by Löwdin's method, and our own script averages over energy, so counts and shares are approximate.", "A shell's centre is the mean energy of the middle 80% of its filled states, over all its element's atoms, and its marks are the means around their 10% and 90% points. Its count includes its share of the bonds, so a formally empty shell has one too.", "Energies are from the Fermi level, and states are counted down to −12 eV, or −17 for La 5d and B 2p. A shell may have gaps between its marks, so its centre is a mean and needn't be a level. Weight in a distant band can pull a mark far out, and the centre too.", "Densities of states are of both spins, and are converged to about 5%, except beside narrow peaks and in dips. Those at the Fermi level are averaged over about 0.1 eV, so beside a steep edge they take in its tail.", "The rest of the states lies in shells that aren't named, such as most elements' outer s, or in no orbital, as between the atoms. Most metals' empty p shells aren't projected on, so their neighbours' counts and shares take in part of that weight.", "The empty d shell of Sr is projected on for the shares, and not for the counts.", "The d shells of Sr and La are wide enough to take in part of the neighbours' states, so their weight in the filled states and at the Fermi level can be too high.", "The f shell of La is empty in the free atom, so its count is mixed in from other states, and its weight in the filled states and at the Fermi level depends much on the projection."], "values": {"filled_shells": {"La 5d": {"electrons_per_atom": 1.6, "centre_eV": -4.64, "lower_mark_eV": -9.8, "upper_mark_eV": -0.5}, "La 4f": {"electrons_per_atom": 0.2, "centre_eV": -2.92, "lower_mark_eV": -6.7, "upper_mark_eV": -0.3}, "B 2p": {"electrons_per_atom": 2.5, "centre_eV": -5.4, "lower_mark_eV": -11.4, "upper_mark_eV": -2.5}}, "states_at_the_fermi_level_per_eV_per_atom": 0.073, "mean_states_per_eV_per_atom_in_ranges_from_the_fermi_level": {"−1.5 to 0 eV": 0.053, "−0.3 to 0 eV": 0.077, "0 to 0.3 eV": 0.079, "0 to 1.5 eV": 0.17}, "shares_at_the_fermi_level_percent": {"B 2p": 49, "La 5d": 30, "La 4f": 9, "Sr 4d": 9, "the rest": 3}, "states_at_the_fermi_level_per_eV_per_atom_of_its_element": {"Sr 4d": 0.091, "La 5d": 0.31, "La 4f": 0.095, "B 2p": 0.042}}, "structure": {"cell": {"a": 8.333}, "sites": [["Sr", "4a", 0, 0, 0], ["La", "4b", 0.5, 0.5, 0.5], ["B", "48g", 0.1007, 0.25, 0.25]], "relaxed_in": "r²SCAN", "starting_structure": "a calculated one from the Alexandria database"}, "ground_state": {"method": "r²SCAN", "program": "our DFT code", "energy_above_hull_meV_per_atom": 0, "magnetic_order": "none"}, "notes_on_the_results": {"notes": ["Within 1.5 eV of the Fermi level the density of states, per eV and atom and averaged over about 0.1 eV, is highest (0.51) at the upper end of that range. Within 1.5 eV of the Fermi level it is lowest (0.033) at −1.10 eV."]}, "run_times": {"this_property": ["Our DFT code, r²SCAN single point with density of states, 2 runs (14 atoms, 8×8×8 k-mesh, 14×14×14 k-mesh for the density of states): 6 to 8 s each on 16 vCPUs (AMD EPYC).", "Of these, the runs added for the analysis of the shells (methods run: r²SCAN) used 96 vCPU-seconds.", "Of these, the runs added for the analysis of the Fermi level (methods run: r²SCAN) used 2.1 vCPU-minutes.", "A calculation may also rest on runs that weren't added for it."]}}